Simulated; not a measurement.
{"formula": "NbCuGeSi", "space_group": "P4/nmm", "property": "Bader charges", "method": {"name": "r²SCAN, with Bader's analysis of the density", "program": "our DFT code", "known_error": "In our tests on over 100 crystals, our DFT code's and VASP's mean charges of an element differed by 0.01 e in the median, and by about 0.3 e at most, in perchlorates, where our DFT code's match a calculation with all the electrons."}, "notes": ["A Bader charge is not an oxidation state: in a salt it's usually smaller, and in an alloy it also counts how the atoms share the space.", "Our own script averages the atoms' charges, and gives any maximum of the density on a bond between two like atoms of a non-metal or metalloid to those atoms.", "Electrons between the atoms, as in an electride, count as an atom's unless the density has a maximum there."], "values": {"mean_charges_e": {"Nb": 1.03, "Cu": -0.22, "Ge": -0.37, "Si": -0.43}, "mean_basin_volumes_Å3": {"Nb": 14.3, "Cu": 11.9, "Ge": 16.4, "Si": 15.7}}, "structure": {"origin_choice": 2, "cell": {"a": 3.634, "c": 8.819}, "sites": [["Nb", "2c", 0.25, 0.25, 0.267], ["Cu", "2a", 0.75, 0.25, 0], ["Ge", "2b", 0.75, 0.25, 0.5], ["Si", "2c", 0.25, 0.25, 0.8232]], "relaxed_in": "r²SCAN", "starting_structure": "a calculated one from the Open Quantum Materials Database"}, "ground_state": {"method": "r²SCAN", "program": "our DFT code", "energy_above_hull_meV_per_atom": 42, "magnetic_order": "none"}, "run_times": {"this_property": ["Our DFT code, r²SCAN single point with Bader charges (8 atoms, 768 k-points): 26 s on 4 vCPUs (AMD EPYC)."]}}